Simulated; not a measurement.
{"formula": "PbFeGe3O7(OH)2·H2O", "space_group": "P2_1/m", "property": "band gap", "method": {"name": "HSE06, without phonons or spin–orbit coupling, but for the values that name the coupling", "program": "dft", "known_error": "In our tests on 44 magnetic insulators of 3d metals, HSE06 missed the measured gap, mostly an edge of absorption, by 0.7 eV on average, and was usually too wide."}, "notes": ["Those differ slightly, which adds to the error of any difference between the runs, and can by itself fail a check.", "Whether the gap is direct is judged in the zone of the magnetic cell, which is twice as large as the crystal's primitive cell and folds its bands.", "Excitations within a partly filled d shell can absorb light far below this gap.", "That is with the moments along c, and is only an estimate, since a magnet's band edges may be other states in the two methods.", "The remaining notes are on the crystal's structure and ground state.", "r²SCAN+U can choose the wrong magnetic order, or give one to a crystal that really has none."], "caution": "The crystal's structure or ground state is in some doubt; see the notes after the results.", "values": {"band_gap_eV": 3.17, "gap_type": "direct", "least_direct_gap_eV": 3.17, "band_gap_with_spin_orbit_eV": 2.96, "sizes_of_the_largest_moments_within_atomic_spheres_μB": {"Fe": 3.46}}, "structure": {"cell": {"a": 5.414, "b": 13.59, "c": 5.91, "beta": 111.95}, "sites": [["Pb", "2e", 0.3234, 0.25, 0.149], ["Fe", "2a", 0, 0, 0], ["Ge", "2d", 0.5, 0, 0.5], ["Ge", "4f", 0.0023, 0.629, 0.4639], ["O", "2e", 0.0735, 0.25, 0.4739], ["O", "2e", 0.6834, 0.25, 0.9559], ["O", "4f", 0.1387, 0.1129, 0.8514], ["O", "4f", 0.1596, 0.0616, 0.3749], ["O", "4f", 0.3469, 0.6111, 0.5999], ["O", "4f", 0.3965, 0.5565, 0.1893], ["H", "4f", 0.3457, 0.6906, 0.1447], ["H", "4f", 0.4552, 0.0601, 0.867]], "relaxed_in": "r²SCAN+U (U = 2.5 eV on Fe)", "starting_structure": "a measured one from the Crystallography Open Database"}, "ground_state": {"method": "r²SCAN+U", "program": "dft", "energy_above_hull_meV_per_atom": 0, "band_gap_eV": 2.69, "band_gap_with_spin_orbit_eV": 2.48, "magnetic_order": "antiferromagnetic"}, "notes_on_the_results": {"notes": ["The gap with spin–orbit coupling is HSE06's, less the 0.21 eV that the coupling takes from the gap in r²SCAN+U on this structure.", "The remaining notes are on the crystal's structure and ground state.", "The ground state's band edges weren't searched for again with spin–orbit coupling, so its gap with that may be too wide."]}, "run_times": {"this_property": ["HSE06 single point with band energies (76 atoms, 8 k-points, bands at 4 k-points, spin-polarised): 2.6 min on 32 vCPUs (AMD EPYC).", "PBEsol+U single point, 2 runs (76 atoms, 4 k-points, spin-polarised): 28 to 31 s each on 4 vCPUs (AMD EPYC).", "PBEsol+U search for the lowest filling of the orbitals (76 atoms, 4 k-points, spin-polarised, light settings): 90 s on 16 vCPUs (AMD EPYC).", "HSE06 single point with band energies (76 atoms, 8 k-points, bands at 4 k-points, spin-polarised): 23 min on 32 vCPUs (AMD EPYC).", "Together these used 14 vCPU-hours."]}}